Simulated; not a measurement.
{"formula": "CsCuMnBr6", "space_group": "P1", "property": "relaxed structure and formation energy", "method": {"name": "r²SCAN+U+rVV10 (U = 1.7 eV on Mn)", "program": "dft", "known_error": "On oxides and halides with a U in our tests, it missed measured formation enthalpies by 0.03 eV per atom and volumes by 2% on average. Its competing phases and elements may have used any of our builds. Put on one zero, their energies agreed within 0.13 meV per atom in nine of ten, but about one magnetic run in fifty ended in another state."}, "notes": ["A learned potential took the relaxation's first steps, and DFT finished it. No distortion of lower symmetry was looked for, except any that an order of spins or orbitals brings, so the crystal may be unstable against one.", "The hull is built from a list of measured and predicted phases of these elements, in the same method. Most of those were relaxed by a learned potential and then loosely by DFT, which in a few left the potential's cell as it was.", "The energies of the metals with a U, and of O₂, F₂ and Cl₂, each have a shift that is fitted to measured formation enthalpies.", "A label such as Br1 counts that element's sites, in the structure's order.", "The formation energy is relative to bcc Cs, fcc Cu, Mn's fitted energy and solid Br₂.", "Our list of phases has no other structure of this formula, so none was compared.", "r²SCAN binds monovalent Cu in halides too weakly against divalent Cu and the metal, by 0.3 to 0.5 eV for each Cu atom in our tests against measurement. So it makes the real CuCl, CuBr and CuI unstable, and halides with less Cu too stable.", "Its gap is called direct or indirect in the zone of the magnetic cell, which is twice as large as the crystal's primitive cell and folds its bands.", "r²SCAN+U+rVV10 can choose the wrong magnetic order, or give one to a crystal that really has none."], "caution": "Some of these results are doubtful; see the notes after them.", "values": {"formation_energy_eV_per_atom": -0.977, "energy_above_hull_meV_per_atom": 77, "band_gap_eV": 0.4, "gap_is_direct": false, "least_direct_gap_eV": 0.44, "density_g_per_cm3": 4.51, "volume_Å3_per_atom": 29.89, "magnetic_order": "antiferromagnetic", "kind_of_order_is_decided_in_this_method": false, "net_moment_μB_per_formula_unit": 0.0, "dimensions_of_bonding": 3, "is_polar": true, "nearest_neighbours_Å": {"Cu–Br": 2.41, "Mn–Br": 2.43, "Cs–Br": 3.57}, "neighbours": {"Cs": "11 Br at 3.57 to 4.09 Å and 1 Cu at 3.69 Å [2 more Br at 4.59 to 4.66 Å]", "Cu": "5 Br at 2.41 to 2.62 Å [CuBr₅ square pyramid]", "Mn": "6 Br at 2.43 to 2.86 Å [MnBr₆ octahedron, uneven bonds, angles 82 to 99°]", "Br1 and Br4": "1 Cu at 2.41 to 2.44 Å, 1 Mn at 2.71 to 2.86 Å (Cu–Br–Mn 93 to 158°) and 2 Cs at 3.57 to 4.01 Å", "Br2": "1 Cu at 2.45 Å, 1 Mn at 2.54 Å (Cu–Br–Mn 93°) and 1 Cs at 3.74 Å", "Br3": "1 Mn at 2.43 Å and 2 Cs at 3.64 and 3.79 Å", "Br5 and Br6": "1 Mn at 2.48 to 2.49 Å, 1 Cu at 2.52 to 2.62 Å (Mn–Br–Cu 91 to 95°) and 2 Cs at 3.62 to 4.09 Å"}, "shortest_distances_of_other_pairs_Å": {"Cu–Mn": 3.62}, "lowest_mixture_of_other_formulas": [{"formula": "CsMnBr3", "space_group": "P6_3/mmc", "share_of_atoms": 0.37, "formation_energy_eV_per_atom": -1.643, "structure_is_from": "the Materials Project"}, {"formula": "CuBr2", "space_group": "C2/m", "share_of_atoms": 0.333, "formation_energy_eV_per_atom": -0.422, "structure_is_from": "the Materials Project"}, {"formula": "CsBr4", "space_group": "P2_1/c", "share_of_atoms": 0.185, "formation_energy_eV_per_atom": -0.894, "structure_is_by_analogy": true}, {"formula": "MnBr2", "space_group": "P-3m1", "share_of_atoms": 0.111, "formation_energy_eV_per_atom": -1.259, "structure_is_from": "the Materials Project"}], "energy_above_that_mixture_meV_per_atom": 77}, "structure": {"cell": {"a": 6.41, "b": 6.712, "c": 6.644, "alpha": 93.96, "beta": 102.14, "gamma": 103.99}, "sites": [["Cs", "1a", 0, 0, 0], ["Cu", "1a", 0.8694, 0.4314, 0.2782], ["Mn", "1a", 0.4617, 0.5363, 0.5449], ["Br", "1a", 0.208, 0.5807, 0.1783], ["Br", "1a", 0.5455, 0.223, 0.3771], ["Br", "1a", 0.4151, 0.8345, 0.7419], ["Br", "1a", 0.6593, 0.4038, -0.0789], ["Br", "1a", 0.8001, 0.7553, 0.4686], ["Br", "1a", 1.1013, 0.312, 0.577]], "relaxed_in": "r²SCAN+U+rVV10 (U = 1.7 eV on Mn)", "before_relaxation": {"source": "a calculated one from the Alexandria database", "space_group": "P1", "cell": {"a": 6.495, "b": 7.669, "c": 7.797, "alpha": 91.87, "beta": 104.67, "gamma": 106.48}, "sites": [["Cs", "1a", 0, 0, 0], ["Cu", "1a", 0.6847, 0.4483, 0.3603], ["Mn", "1a", 0.2943, 0.5459, 0.5926], ["Br", "1a", 0.0346, 0.6369, 0.3147], ["Br", "1a", 0.3581, 0.2742, 0.457], ["Br", "1a", 0.3771, 0.777, 0.836], ["Br", "1a", 0.6094, 0.2185, 0.1217], ["Br", "1a", 0.6404, 0.7159, 0.5188], ["Br", "1a", 0.9855, 0.3461, 0.6744]]}}, "notes_on_the_results": {"notes": ["The crystal's relaxation moved far from the starting structure.", "Through its 5 Br, Cu shares edges with 2 Mn, and a corner with 1 Mn. Through its 6 Br, Mn shares edges with 2 Cu, and a corner with 1 Cu. That count leaves out Cs.", "The magnetic order is undecided, since the lowest states are too close to rank with confidence.", "The gap depends on the order: in r²SCAN+U+rVV10 and on the same k-points, another state, with a net moment of 3.0 μB per formula unit, has a gap that is 0.14 eV narrower.", "Occupations of the d shells' natural orbitals, out of 1 for each spin, with U = 1.7 eV on Mn: Mn, majority 1.00 × 3, 0.98, 0.73 and minority 0.23, 0.14, 0.06, 0.05, 0.04.", "The electrons with a U may settle in several states, and this is the lowest that a search found in this cell.", "The crystal has moments on Cu, which has no U, and in our tests on such compounds the gap in r²SCAN+U+rVV10 was typically a third of HSE06's."]}, "run_times": {"relaxation_and_ground_state": ["The learned potential PET-OMat, first guess at the structure, which DFT may not use (9 atoms): 8 s on 4 vCPUs (AMD EPYC).", "r²SCAN+U+rVV10 single point, 49 runs (spin-polarised): from 4 s (9 atoms, 48 k-points, light settings) to 41 s (18 atoms, 72 k-points) on 16 vCPUs, summing to 11 min.", "r²SCAN+U+rVV10 search for the lowest filling of the orbitals, 2 runs (spin-polarised, light settings): 49 s (18 atoms, 9 k-points) and 71 s (9 atoms, 12 k-points) on 4 vCPUs (Intel Xeon).", "r²SCAN+U+rVV10 relaxation, 4 runs (spin-polarised): from 21 s (9 atoms, 80 k-points, 2 steps) to 85 s (9 atoms, 60 k-points, 15 steps) on 16 vCPUs, summing to 2.9 min.", "r²SCAN+U+rVV10 single point with band energies, 3 runs (18 atoms, 72 k-points, spin-polarised): from 34 s (bands at 83 k-points) to 48 s (bands at 144 k-points) on 16 vCPUs, summing to 2.1 min.", "Together these used 4.3 vCPU-hours."]}}